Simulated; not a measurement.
{"film": "amorphous Sn–Zn oxide (Sn:Zn = 1:2)", "defect": "one H in an oxygen vacancy", "series": "Single H atoms in oxygen vacancies in amorphous Sn–Zn oxide (Sn:Zn = 1:2), from site to site", "method": "Plane-wave PAW DFT in our DFT code, at the one k-point (¼, ¼, ¼) and at the film's own fixed lattice. r²SCAN found the structures, with the middle of a smooth cutoff at 330 eV in the searches and then at 540 eV. HSE06, DD-PBE0 and HISS are single points at those structures, at 510 eV. DD-PBE0 has 1/ε∞ = 0.269 of exact exchange, by the film's calculated ε∞, and HISS is a double range-separated hybrid. An even number of electrons was relaxed without spin, and then tested for a lower magnetic state in r²SCAN, but in the hybrids only at saddles with a narrow gap. \"HSE06, relaxed\" is no single point, but has each structure converged again in HSE06. At each charge DFT relaxed starting structures about the site, and for a full shell that stayed there a learned potential proposed more. The lowest form at the site was taken, which needn't be the lowest in the cell. Where hops were searched, it then settled, step by step, into any lower minimum that it reaches with its electrons kept, either over less than 0.2 eV or, if that minimum is no hop away, by a way no higher than its lowest hop. Values are for the settled form unless they say otherwise. Only forms with the H on metal were searched, and a hydroxyl beside trapped electrons may lie lower, as one did by 1.1 eV in r²SCAN in a cell of amorphous SnO₂. Further electrons count as the defect's if a metal within 4.2 Å of the H has a good share of them, so their trap may be a new bond beside it. Some starts at −1 moved metals, an O or the H by 1 to 3 Å to make room for one, and how fast such a form arises is unknown. The learned potential followed up only the first round of those starts, and only where that gave a new or lower form. A formation energy has the Fermi level at the conduction edge, counts O from ½O₂ and H from ½H₂ at rest, and has Kumagai and Oba's correction for a charge's images. A level (q/q′) is the Fermi level at which those charges tie. Levels are counted from the same method's conduction edge in the perfect cell, with its atoms at rest, so a negative one is in the gap and a positive one in the band. That edge is at Γ, from a 2×2×2 mesh. Electrons that spread over more than a quarter of the atoms are the band's, and give no value. Atoms' shares and charges, lengths and harmonic wavenumbers are r²SCAN's. A free energy adds the ideal gas and three modes for each atom that comes or goes, and no other change in the film's vibrations or edges. To see whether the glass itself had relaxed, each full shell's form was undone, with any missing O put back in the best of up to 25 holes. A form one hop away wasn't, and may include such a gain. It's the end of one of the lowest few hops, and others may end lower. A metal counts as bonded to O and to H within 2.6 and 2.35 Å for Sn and 2.5 and 2.25 Å for Zn. A bond to O is broken or made if it passes that by 0.15 Å on both sides. Coordinates are in Å from the O, the vacant site, the H or the middle of two H.", "film's_making": "The film is modelled by 6 cubic and periodic cells of 154 atoms, with no surface and no hydrogen of their own. They're fully oxidised (Sn at +4, Zn at +2), so no cation dopes them, and they have no carriers. A learned potential cooled each from a melt, at 30 K/ps from 1,900 to 700 K, at no pressure. Its cations began mixed at random, and cells so small can't show whether they would separate. 1 more of this film's cells was dropped for beginning to crystallise. r²SCAN relaxed the cells to zero pressure, though a cube keeps a shear stress, mostly of 1 to 2 GPa, and aged them: it put a vacancy (neutral, and +2) or a proton at each O, or a hydride beside each metal atom, relaxed, undid that and relaxed again, and kept forms that were over 0.04 eV lower with no O–O or metal–metal bond. A wider search can still find lower ones. A sputtered or ALD film isn't made so, and its structure may differ.", "known_errors": "A random sample of defects was repeated, across some tens of amorphous oxides of In or Sn with various other cations. At the same structures, 34 r²SCAN levels differed in VASP by 0.03 eV, and 70 formation energies by 0.05 (root mean squares; 2 and 4% of the gap). From each method's conduction edge, 136 levels lay on average 0.53 eV higher in r²SCAN than in the RPA with G₀W₀'s edge, and 0.38 higher in HSE06 (20 and 14% of G₀W₀'s gap). DD-PBE0's and HISS's differed from the RPA's by 2 and 4% of it (root mean squares), though their gaps are 19 and 23% wider. None of those was a one-electron level, or that of a hydroxyl's own search. The following tests are of the same methods in amorphous In–Ga–Zn oxides, and not in this film. At 34 sites r²SCAN's search was repeated with twice the effort and another seed. Of their 60 forms, 49 kept their energy within 0.05 eV. Seven came out lower, by up to 0.4 eV (about 30% of r²SCAN's gap), and four higher, by up to 0.75. Forms in five compositions were relaxed again in cells eight times as large, in r²SCAN at the lower cutoff and with no new search. Some bare vacancies then gave their electrons to the band, and fell by 0.4 to 1.5 eV (30% of r²SCAN's gap or more), so the small cell can hold forms that a film wouldn't. They were all three neutral ones whose filled level lay within 0.3 eV of the conduction edge, three of 13 from there to 0.7, and seven of nine at +1 within 0.6, but none of 13 deeper forms. With electrons kept at the defect, 39 levels moved by 0.05 eV (root mean square; 4% of that gap), and 81 formation energies by 0.06, but 20 others, in which more than five atoms move over 0.5 Å, by 0.18 (15%). Those tests were made before starts that rearrange the film were added at −1. With about twice the starts, that form's energy then stayed within 0.05 eV at 11 of 16 sites, fell at two, by up to 0.7 eV (about half of r²SCAN's gap), and rose at three, by up to 0.5. In cells eight times as large, 20 forms with two electrons trapped beside one H were relaxed again too. Five of the nine whose filled level lay over r²SCAN's conduction edge or within 0.3 eV of it gave them to the band, but none of 11 deeper ones. With their electrons kept, their levels moved by 0.05 eV (root mean square; 3% of r²SCAN's gap).", "lab_check": "Nothing that this method gives for defects in this film has been checked against measurements. Against six measured amorphous oxides with Sn or Mg, HSE06's gaps were on average 31% too narrow, and HISS's and DD-PBE0's 12 and 15% off (root mean squares). What follows is of the same method in oxides of In, Ga and Zn alone. We found no measured thermodynamic level or formation energy of this defect in an amorphous film, so those and their trends with composition are unchecked. In crystalline ZnO, r²SCAN makes H on an O site a shallow donor, as is observed. Five of hydrogen's harmonic wavenumbers in crystalline ZnO and In₂O₃ were 5.3% from measured ones in r²SCAN (root mean square, with the stretches' anharmonicity taken out), which just misses our bar of 5%. This defect's two were 8% low and 5% high. HSE06's gap of amorphous InGaZnO₄ is 21% under measured ones, and DD-PBE0's and HISS's are 8 to 9% over.", "cell": {"atoms": "Sn22 Zn44 O88", "side_Å": 12.39, "film's_density_g/cm³": 5.98}, "site": "cell 2, site 151 (Sn2Zn), an O that was chosen at random, apart from its cell's others, but its defect then led to a lower form of the cell, in which it needn't be a typical one", "that_O_in_the_perfect_film": {"its_metals_(and_how_many_O_each_has)": "Zn at 2.00 Å (4 O), Sn at 2.04 Å (5 O), Sn at 2.07 Å (5 O)", "Bader_charge_e": -1.29, "electron's_potential_energy_over_the_mean_at_O_eV": -0.26, "atoms_within_3.5_Å_xyz": "O 0.00 0.00 0.00; Zn 1.03 1.19 1.23; Sn -0.69 -1.92 0.02; Sn 0.15 0.32 -2.03; O 0.25 -1.80 -1.88; O -1.67 -1.39 1.73; O -1.77 1.10 -2.01; O 1.50 1.75 -1.78; O 0.38 1.01 3.07; O 0.58 -3.04 1.06; Zn -1.08 -0.24 3.15; O 2.93 1.23 1.07; Zn -3.08 1.26 -0.59; O 0.81 3.15 0.93"}, "cell's_gap_eV": {"r²SCAN": 1.23, "HSE06": 2.33, "DD-PBE0": 3.21, "HISS": 3.22, "HSE06, relaxed": 2.42}, "calculated_static_permittivity_in_the_correction": 14.5, "charges": [{"charge": "+1", "starting_structures": "30, of which 1 went to another place or bonding", "hydrogen_is": "H on metal", "hydrogen": [{"nearest_O_Å": 2.495, "its_metals": "Zn at 1.73 Å (3 O), Sn at 1.99 Å (5 O)", "Bader_charge_e": -0.46}], "has_settled_at_another_O_site": {"its_metals_(and_how_many_O_each_has)": "Zn at 1.94 Å (4 O), Zn at 2.01 Å (4 O), Sn at 2.07 Å (5 O), Zn at 2.40 Å (5 O)", "Bader_charge_e": -1.29, "electron's_potential_energy_over_the_mean_at_O_eV": 0.0}, "from_the_chosen_site_Å": 0.9, "film's_change": {"furthest_move": "O by 1.67 Å", "move_over_0.5_Å": "3 O and 2 Zn", "bonds_broken": "4 Zn–O", "bonds_made": "2 Sn–O and 3 Zn–O"}, "atoms_within_3.5_Å_xyz": "H 0.00 0.00 0.00; Zn 0.30 1.21 1.19; Sn -0.49 0.16 -1.92; O -2.32 -0.05 -0.92; O 0.65 1.81 -1.81; Sn -1.89 -1.95 -0.15; O -0.58 -1.95 -1.82; O 2.19 1.36 1.03; O 2.38 -1.59 -0.50; O -0.49 -2.98 0.89; O -0.47 1.00 2.97; Zn 3.17 0.21 -0.20; Zn 1.49 -2.79 0.75; O -0.09 3.11 0.95; O -2.63 -1.33 1.65; O 1.21 -0.61 -3.13", "H's_wavenumbers_cm⁻¹": [1310, 864, 709], "formation_energy_eV": {"r²SCAN": 3.33, "HSE06": 3.41, "DD-PBE0": 3.81, "HISS": 4.0, "HSE06, relaxed": 3.48}, "of_which_the_images'_correction_in_r²SCAN_eV": 0.07, "formation_energy_at_the_chosen_site,_before_it_settles_eV": {"r²SCAN": 3.34, "HSE06": 3.46, "DD-PBE0": 3.87, "HISS": 4.13, "HSE06, relaxed": 3.52}, "to_add_for_a_free_energy_eV": {"for its O, against 0.2 bar of O₂": {"100 °C": -0.39}, "for its H, against 0.05 bar of H₂": {"100 °C": 0.29}, "note": "Those two gases can't be in equilibrium together. In H₂, water sets a far lower potential for O, which wasn't calculated."}}, {"charge": "0", "starting_structures": "10, of which 8 gave electrons to the conduction band", "hydrogen_is": "H on metal", "hydrogen": [{"nearest_O_Å": 2.532, "its_metals": "Sn at 1.77 Å (4 O), Sn at 2.26 Å (5 O)", "Bader_charge_e": -0.38}], "trapped_electrons": {"of_the_highest_filled_level": "Sn with 5 O has 28% (and gains 0.58 e)"}, "from_the_chosen_site_Å": 0.5, "film's_change": {"furthest_move": "Zn by 0.97 Å", "move_over_0.5_Å": "2 Zn and 5 O", "bonds_broken": "4 Zn–O", "bonds_made": "1 Sn–O and 2 Zn–O"}, "trapped_electrons'_Kohn–Sham_level_eV": {"r²SCAN": -0.04, "HSE06": -0.66, "DD-PBE0": -1.47, "HISS": -1.23, "HSE06, relaxed": -0.71}, "formation_energy_eV": {"r²SCAN": 4.45, "HSE06": 4.35, "DD-PBE0": 4.38, "HISS": 4.63, "HSE06, relaxed": 4.37}}, {"charge": "−1", "starting_structures": "82, of which 21 gave electrons to the conduction band, 5 went to another place or bonding and 2 trapped their charge elsewhere in the film", "hydrogen_is": "H on metal", "hydrogen": [{"nearest_O_Å": 2.593, "its_metals": "Zn at 1.69 Å (3 O), Sn at 2.05 Å (4 O)", "Bader_charge_e": -0.46}], "trapped_electrons": {"of_the_highest_filled_level": "Sn with 3 O has 17% (and gains 0.84 e), Sn with 4 O has 6% (and gains 0.40 e)", "closest_of_those_metals": "Sn–Sn at 2.88 Å, against 3.15 in the perfect film"}, "from_the_chosen_site_Å": 1.06, "film's_change": {"furthest_move": "O by 0.74 Å", "move_over_0.5_Å": "2 O and 1 Zn", "bonds_broken": "1 Sn–O and 3 Zn–O", "bonds_made": "1 Sn–O and 1 Zn–O"}, "atoms_within_3.5_Å_xyz": "H 0.00 0.00 0.00; Zn 0.50 1.49 0.61; Sn -1.14 -1.44 -0.93; O -2.26 -0.96 0.81; O -0.08 -2.72 0.19; O -0.27 1.39 2.42; Zn -1.70 0.11 2.32; O 2.37 1.60 0.35; Zn 1.84 -2.33 0.09; Sn -0.88 0.74 -2.79; O 2.60 -1.20 -1.26; O 0.49 2.09 -2.34; O -0.04 -1.97 -2.69; O 0.14 3.42 0.33", "H's_wavenumbers_cm⁻¹": [1361, 732, 635], "trapped_electrons'_Kohn–Sham_level_eV": {"r²SCAN": -0.6, "HSE06": -1.33, "DD-PBE0": -2.15, "HISS": -1.96, "HSE06, relaxed": -1.37}, "formation_energy_eV": {"r²SCAN": 4.29, "HSE06": 3.98, "DD-PBE0": 3.63, "HISS": 3.91, "HSE06, relaxed": 3.94}, "of_which_the_images'_correction_in_r²SCAN_eV": 0.09, "to_add_for_a_free_energy_eV": {"for its O, against 0.2 bar of O₂": {"100 °C": -0.39}, "for its H, against 0.05 bar of H₂": {"100 °C": 0.28}, "note": "Those two gases can't be in equilibrium together. In H₂, water sets a far lower potential for O, which wasn't calculated."}}], "level_(+1/−1)_from_the_conduction_edge_eV": {"r²SCAN": 0.48, "HSE06": 0.28, "DD-PBE0": -0.09, "HISS": -0.04, "HSE06, relaxed": 0.23}, "stable_charge_at_the_conduction_edge,_before_any_hop": {"r²SCAN": "+1", "HSE06": "+1", "DD-PBE0": "−1", "HISS": "−1", "HSE06, relaxed": "+1"}, "those_methods_agree_on_it": false, "formation_energy_of_this_site's_vacancy_with_no_H,_before_any_settling_elsewhere,_by_charge_eV": {"+2": {"r²SCAN": 3.3, "HSE06": 3.5, "DD-PBE0": 4.29, "HISS": 4.5, "HSE06, relaxed": 3.6}, "0": {"r²SCAN": 3.2, "HSE06": 3.11, "DD-PBE0": 3.16, "HISS": 3.53, "HSE06, relaxed": 3.13}}, "energy_of_filling_it_from_H₂,_for_each_H,_with_electrons_at_the_conduction_edge_eV": {"from charge 0 to +1": {"r²SCAN": 0.14, "HSE06": 0.35, "DD-PBE0": 0.7, "HISS": 0.6, "HSE06, relaxed": 0.39}, "from charge +2 to +1": {"r²SCAN": 0.05, "HSE06": -0.04, "DD-PBE0": -0.42, "HISS": -0.37, "HSE06, relaxed": -0.08}}, "notes": ["Adding this defect and undoing it lowered the cell by 0.43 eV in r²SCAN, so the search began again from the lower cell, in which the chosen O may have moved, and all values are counted from that.", "At charge +1, it settled outside the places or the bonding that were searched, and the values are for where it went.", "At charge +1, the film doesn't go back once the defect is undone, but in r²SCAN stays 0.06 eV over where it began.", "At charge 0, in r²SCAN, the highest filled level lies over the conduction edge or within 0.6 eV of it, so in a larger cell the band may take its electrons."], "note_on_the_runs": "A run of rough relaxations has up to four, with the time of all and the steps of the longest.", "run_times": ["rough r²SCAN relaxations of a search, in our DFT code, 105 runs (154 atoms): 75 to 2,938 s each on 4 vCPUs (AMD EPYC, Intel Xeon).", "relaxations with a learned potential, and not DFT, 5 runs (154 atoms): 5 to 9 s each on one shared H100.", "r²SCAN relaxation and single point, in our DFT code, 9 runs (154 atoms): 142 to 613 s each on 8 vCPUs (AMD EPYC, Intel Xeon).", "single points in HSE06, DD-PBE0, HISS, with the search for lower states, in our DFT code, 5 runs (154 atoms): 38 to 126 s each on one H100.", "HSE06 relaxation and single point, in our DFT code, 5 runs (154 atoms): 19 to 66 s each on one H100.", "r²SCAN force constants by finite differences, in our DFT code, 3 runs (154 atoms): 140 to 203 s each on 8 vCPUs (AMD EPYC).", "the molecule O₂ in each method, in our DFT code (2 atoms): 188 s on 8 vCPUs (Intel Xeon).", "the molecule H₂ in each method, in our DFT code (2 atoms): 237 s on 8 vCPUs (Intel Xeon).", "single points in r²SCAN, HSE06, DD-PBE0, HISS, with the search for lower states, in our DFT code (154 atoms): 101 s on one H100.", "single points in HSE06, with the search for lower states, in our DFT code (154 atoms): 42 s on one H100."]}